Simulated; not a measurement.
{"formula": "La2CuZn4Si3", "space_group": "P-4m2", "property": "Bader charges", "method": {"name": "r²SCAN, with Bader's analysis of the density", "program": "our DFT code", "known_error": "In our tests on over 100 crystals, our DFT code's and VASP's mean charges of an element differed by 0.01 e in the median, and by about 0.3 e at most, in perchlorates, where our DFT code's match a calculation with all the electrons."}, "notes": ["Sites are numbered by element in the order of the structure's list, and are given only where an element's atoms differ by 0.05 e or more.", "A Bader charge is not an oxidation state: in a salt it's usually smaller, and in an alloy it also counts how the atoms share the space.", "Our own script averages the atoms' charges, and gives any maximum of the density on a bond between two like atoms of a non-metal or metalloid to those atoms.", "Electrons between the atoms, as in an electride, count as an atom's unless the density has a maximum there."], "values": {"mean_charges_e": {"La": 1.48, "Cu": -0.38, "Zn": -0.07, "Si": -0.76}, "charges_of_unlike_sites_e": {"Zn1": 0.06, "Zn2": 0.05, "Zn3": -0.2, "Si1": -0.54, "Si2": -0.88}, "mean_basin_volumes_Å3": {"La": 21.8, "Cu": 16.1, "Zn": 15.3, "Si": 20.8}}, "structure": {"cell": {"a": 4.208, "c": 10.337}, "sites": [["La", "2g", 0, 0.5, 0.2484], ["Cu", "1a", 0, 0, 0], ["Zn", "1c", 0.5, 0.5, 0.5], ["Zn", "1d", 0, 0, 0.5], ["Zn", "2g", 0, 0.5, 0.8746], ["Si", "1b", 0.5, 0.5, 0], ["Si", "2g", 0, 0.5, 0.6372]], "relaxed_in": "r²SCAN", "starting_structure": "a calculated one from the Alexandria database"}, "ground_state": {"method": "r²SCAN", "program": "our DFT code", "energy_above_hull_meV_per_atom": 57, "magnetic_order": "none"}, "run_times": {"this_property": ["Our DFT code, r²SCAN single point with Bader charges (10 atoms, 486 k-points): 38 s on 4 vCPUs (AMD EPYC)."]}}